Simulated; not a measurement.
{"formula": "K4Ni3O6", "space_group": "P1", "property": "magnetic ground state among collinear orders", "method": {"name": "r²SCAN+U (U = 2.4 eV on Ni)", "program": "dft", "known_error": "On oxides and halides with a U in our tests, it told rightly whether a magnet has a net moment or is an antiferromagnet in 158 of 184, missed measured ordered moments by 0.3 μB on average, and gave an order to 10 of 11 that really have none. Its competing phases and elements may have used one too. Put on one zero, their energies agreed within 0.13 meV per atom in nine of ten, but about one magnetic run in fifty ended in another state."}, "notes": ["The moments are spins alone, and a site's is that within a sphere whose radius is about 0.4 of its atom's shortest bond.", "A label such as Ni2 counts that element's sites, in the structure's order.", "In our tests on oxides, the gap in r²SCAN with a U missed measured ones by 0.5 eV on average, and was about as often too wide as too narrow.", "With a U, an order of the d orbitals can distort a crystal far more than it really does."], "caution": "Some of these results are doubtful; see the notes after them.", "structure": {"cell": {"a": 5.387, "b": 5.428, "c": 7.769, "alpha": 89.03, "beta": 88.28, "gamma": 68.44}, "sites": [["K", "1a", 0, 0, 0], ["K", "1a", 0.0225, 0.0316, 0.5078], ["K", "1a", 0.6586, 0.672, 0.2611], ["K", "1a", 0.6993, 0.7037, 0.7784], ["Ni", "1a", 0.3012, 0.3093, 0.223], ["Ni", "1a", 0.3516, 0.3512, 0.8925], ["Ni", "1a", 0.375, 0.3902, 0.5608], ["O", "1a", 0.0801, 0.4804, 0.0439], ["O", "1a", 0.1285, 0.5504, 0.3958], ["O", "1a", 0.2178, 0.6254, 0.7295], ["O", "1a", 0.48, 0.0749, 0.0479], ["O", "1a", 0.5269, 0.1497, 0.4003], ["O", "1a", 0.6168, 0.2207, 0.7354]], "relaxed_in": "r²SCAN+U (U = 2.4 eV on Ni)", "starting_structure": "a calculated one from the Materials Project"}, "values": {"magnetic_order": "antiferromagnetic", "kind_of_order_is_decided_in_this_method": true, "net_moment_μB_per_formula_unit": 0.0, "site_moments_μB": {"Ni2": [0.79, -0.79], "Ni1": [0.08, -0.08], "Ni3": [0.73, -0.73], "O5": [0.14, -0.14], "O2": [0.05, -0.05], "O4": [0.05, -0.05], "O3": [0.1, -0.1], "O6": [0.11, -0.11], "O1": [0.11, -0.11]}, "list_of_orders": [{"order": "the ground state's order (spins opposed in all of the Ni2–Ni3 pairs at 2.59 Å, none at 5.21 Å, none of the Ni2–Ni2 pairs at 5.39 Å and all at 5.43 Å)", "energy_meV_per_magnetic_atom": -1.9}, {"order": "spins opposed in all of the Ni2–Ni3 pairs at 2.59 Å, none at 5.21 Å, all of the Ni2–Ni2 pairs at 5.39 Å and none at 5.43 Å", "energy_meV_per_magnetic_atom": -1.8}, {"order": "spins opposed in all of the Ni2–Ni3 pairs at 2.59 Å, none at 5.21 Å, all of the Ni2–Ni2 pairs at 5.39 Å and all at 5.43 Å", "energy_meV_per_magnetic_atom": -1.8}, {"order": "parallel spins", "energy_meV_per_magnetic_atom": 0}]}, "ground_state": {"method": "r²SCAN+U", "program": "dft", "energy_above_hull_meV_per_atom": 1}, "notes_on_the_results": {"notes": ["By their coarse meshes of k-points, the list's energies can be several meV off.", "The crystal's relaxation began in space group C2/m with 13 atoms in the primitive cell, and didn't keep that symmetry.", "Spins are opposed in all of the Ni2–Ni3 pairs at 2.59 Å. The spins form (0 1 −1) layers 1.6 to 2.7 Å apart, two up and two down.", "This is the lowest state found from 17 collinear starts. The list's distances and energies, per magnetic atom, are from rougher runs with fewer k-points, on the structure relaxed from parallel spins. With the full k-points, and relaxed only where that promised a gain, this state lies 1.9 meV per magnetic atom below parallel spins. Relaxing this order promised next to no gain, so its structure is the one to which the parallel start relaxed. The list leaves out further states, from −1.8 up. The atoms that count as magnetic here are 2/3 of the Ni.", "The electrons with a U may settle in several states, and this is the lowest that a search found in this cell. The orbitals with a U have less symmetry than the starting structure, and the atoms were free to follow. A run that starts from free atoms' orbitals, with high parallel spins, ends instead in another insulating state. Before DFT's relaxation, which may have begun from a structure that a learned potential had relaxed, that lies 10 meV per atom above the lowest state that a search of the orbitals finds."]}}